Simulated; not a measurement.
{"formula": "C6H4N3NaO3S", "space_group": "P2_1/c", "property": "one free layer's structure and bands, and the energy to peel it off the crystal", "method": {"name": "r²SCAN+rVV10, with HSE06 for the gap that is marked so", "program": "dft", "known_error": "In our tests its exfoliation energies lay within the wide scatter of measurements for three crystals and 35% under the one measurement for a fourth, the gaps of 11 monolayers were on average a fifth narrower than tunnelling spectra give on a substrate (which itself narrows them), and the ionisation energies of three dichalcogenides were within 0.15 eV of the usual values on a substrate, so that with the narrow gaps their affinities came out 0.4 to 0.6 eV too large, while wide-gap BN's ionisation energy was 1.5 eV too small. Those tests were all without HSE06."}, "notes": ["X lies along the layer's a, and Y along its b.", "The layer's values leave out spin–orbit coupling.", "The shortest contact between the crystal's layers is N–N.", "The layer was relaxed with about 14 Å of vacuum between its images, keeping its symmetry, and wasn't tested for distortions or unstable vibrations. Its cell is converged to about 0.3% by its stress, with any steps made between relaxations in fixed cells.", "The space group and the ground state are the bulk crystal's, as are the sizes of the errors in the later notes, though their warnings about the method hold for the layer too.", "The remaining notes are on the crystal's structure and ground state.", "The gap in r²SCAN+rVV10 is typically 20 to 30% too narrow, by our tests."], "caution": "Some of these results are doubtful; see the notes after them.", "values": {"exfoliation_energy_meV_per_Å2": 11.7, "exfoliation_energy_meV_per_atom": 8, "layer_band_gap_eV": 3.71, "layer_gap_is_direct": null, "layer_least_direct_gap_eV": 3.72, "layer_least_direct_gap_at": "Γ", "layer_band_gap_hse06_eV": 4.46, "layer_ionisation_energy_eV": 6.34, "layer_electron_affinity_eV": 2.63, "layer_magnetic_order": "none", "layer_thickness_between_outermost_nuclei_Å": 16.0, "layer_strain_when_freed_percent": {"least": 0.2, "greatest": 0.5}, "layer_spacing_in_the_crystal_Å": 17.64, "shortest_contact_between_layers_Å": 2.98}, "structure": {"free_layer": {"layer_group_in_its_standard_setting": "p2_1/b11", "cell": {"a": 5.84, "b": 8.223, "gamma": 90.0}, "columns": ["element", "x", "y", "height_Å"], "atoms": [["Na", 0.3697, 0.1865, -0.33], ["Na", 0.8697, 0.3135, -0.33], ["Na", 0.1303, 0.6865, 0.33], ["Na", 0.6303, 0.8135, 0.33], ["C", 0.1086, 0.4991, -6.024], ["C", 0.6086, 0.0009, -6.024], ["C", 0.3108, 0.4157, -5.734], ["C", 0.8108, 0.0843, -5.734], ["C", 0.4935, 0.9148, -5.022], ["C", 0.9935, 0.5852, -5.022], ["C", 0.398, 0.4183, -4.442], ["C", 0.898, 0.0817, -4.442], ["C", 0.0801, 0.5867, -3.734], ["C", 0.5801, 0.9133, -3.734], ["C", 0.2827, 0.5041, -3.449], ["C", 0.7827, 0.9959, -3.449], ["C", 0.2173, 0.0041, 3.449], ["C", 0.7173, 0.4959, 3.449], ["C", 0.4199, 0.0867, 3.734], ["C", 0.9199, 0.4133, 3.734], ["C", 0.102, 0.9183, 4.442], ["C", 0.602, 0.5817, 4.442], ["C", 0.0065, 0.4148, 5.022], ["C", 0.5065, 0.0852, 5.022], ["C", 0.1892, 0.9157, 5.734], ["C", 0.6892, 0.5843, 5.734], ["C", 0.3914, 0.9991, 6.024], ["C", 0.8914, 0.5009, 6.024], ["O", 0.0801, 0.1061, -1.764], ["O", 0.5801, 0.3939, -1.764], ["O", 0.4386, 0.6719, -1.411], ["O", 0.9386, 0.8281, -1.411], ["O", 0.1952, 0.444, -0.951], ["O", 0.6952, 0.056, -0.951], ["O", 0.3048, 0.944, 0.951], ["O", 0.8048, 0.556, 0.951], ["O", 0.0614, 0.1719, 1.411], ["O", 0.5614, 0.3281, 1.411], ["O", 0.4199, 0.6061, 1.764], ["O", 0.9199, 0.8939, 1.764], ["N", 0.1963, 0.8673, -7.998], ["N", 0.6963, 0.6327, -7.998], ["N", 0.3539, 0.933, -7.624], ["N", 0.8539, 0.567, -7.624], ["N", 0.0278, 0.4891, -7.351], ["N", 0.5278, 0.0109, -7.351], ["N", 0.4722, 0.9891, 7.351], ["N", 0.9722, 0.5109, 7.351], ["N", 0.1461, 0.433, 7.624], ["N", 0.6461, 0.067, 7.624], ["N", 0.3037, 0.3673, 7.998], ["N", 0.8037, 0.1327, 7.998], ["H", 0.3968, 0.3491, -6.522], ["H", 0.8968, 0.1509, -6.522], ["H", 0.3356, 0.8505, -5.241], ["H", 0.8356, 0.6496, -5.241], ["H", 0.0537, 0.147, -4.199], ["H", 0.5537, 0.3529, -4.199], ["H", 0.4905, 0.8481, -2.952], ["H", 0.9905, 0.6519, -2.952], ["H", 0.0095, 0.3481, 2.952], ["H", 0.5095, 0.1519, 2.952], ["H", 0.4463, 0.6471, 4.199], ["H", 0.9463, 0.8529, 4.199], ["H", 0.1644, 0.3505, 5.241], ["H", 0.6644, 0.1495, 5.241], ["H", 0.1032, 0.8491, 6.522], ["H", 0.6032, 0.6509, 6.522], ["S", 0.385, 0.5044, -1.785], ["S", 0.885, 0.9956, -1.785], ["S", 0.115, 0.0044, 1.785], ["S", 0.615, 0.4956, 1.785]], "relaxed_in": "r²SCAN+rVV10"}, "bulk_crystal": {"cell": {"a": 17.652, "b": 8.207, "c": 5.813, "beta": 92.23}, "sites": [["Na", "4e", 0.0185, 0.1866, 0.1328], ["C", "4e", 0.1957, 0.5036, 0.2415], ["C", "4e", 0.2117, 0.586, 0.4475], ["C", "4e", 0.2521, 0.0822, 0.6322], ["C", "4e", 0.2847, 0.5842, 0.5437], ["C", "4e", 0.3253, 0.0851, 0.7291], ["C", "4e", 0.3415, 0.0018, 0.9347], ["O", "4e", 0.0539, 0.0558, 0.8113], ["O", "4e", 0.0804, 0.672, 0.0696], ["O", "4e", 0.1005, 0.1067, 0.4308], ["N", "4e", 0.4166, 0.0126, 0.0247], ["N", "4e", 0.4336, 0.5685, 0.6971], ["N", "4e", 0.4567, 0.6371, 0.8533], ["H", "4e", 0.1673, 0.651, 0.5323], ["H", "4e", 0.2385, 0.1472, 0.4738], ["H", "4e", 0.297, 0.6482, 0.7043], ["H", "4e", 0.3701, 0.1518, 0.6483], ["S", "4e", 0.1015, 0.5042, 0.1267]], "relaxed_in": "r²SCAN+rVV10", "starting_structure": "a measured one from the Crystallography Open Database"}}, "ground_state": {"method": "r²SCAN+rVV10", "program": "dft", "energy_above_hull_meV_per_atom": 307, "magnetic_order": "none"}, "notes_on_the_results": {"notes": ["The layer's gap comes out indirect, with its valence top at Y and its conduction bottom at Γ, but by under 0.1 eV, too little for the method to settle.", "In HSE06, by the DFT code, at the same positions and without spin–orbit coupling, the layer's gap is 4.46 eV, direct or nearly so. The crystal's gap in HSE06 is 4.34 eV."]}, "run_times": {"this_property": ["r²SCAN+rVV10 single point, 10 runs (72 atoms): from 13 s (24 k-points) to 24 s (12 k-points, cell with vacuum) on 16 vCPUs (AMD EPYC), summing to 2.8 min.", "r²SCAN+rVV10 relaxation in a fixed cell, 6 runs (72 atoms): from 33 s (24 k-points, 8 steps) to 46 s (12 k-points, cell with vacuum, 11 steps) on 16 vCPUs (AMD EPYC), summing to 3.9 min.", "r²SCAN+rVV10 single point with band energies, 2 runs (72 atoms, 12 k-points, cell with vacuum): 39 s (bands at 22 k-points) and 48 s (bands at 37 k-points) on 16 vCPUs (AMD EPYC).", "HSE06 single point with band energies, 2 runs (72 atoms): 34 s (8 k-points, bands at 1 k-point) and 54 s (6 k-points, bands at 5 k-points, cell with vacuum) on 32 vCPUs (AMD EPYC).", "Together these used 2.9 vCPU-hours."]}}